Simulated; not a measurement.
{"formula": "MgNb2Se4", "space_group": "C2/m", "property": "band gap", "method": {"name": "HSE06, without phonons or spin–orbit coupling", "program": "dft", "known_error": "In our tests HSE06 left no gap in two magnets that are measured to have one of about 1 eV or more."}, "notes": ["The calculation keeps the crystal's symmetry, so it could miss a gap that needs orbitals or charges to order, or atoms to pair.", "An atomic sphere holds only a third to three quarters of a 4d or 5d ion's spin."], "caution": "The crystal's structure or ground state is in some doubt; see the notes after the results.", "structure": {"cell": {"a": 14.305, "b": 3.539, "c": 6.336, "beta": 114.46}, "sites": [["Mg", "2a", 0, 0, 0], ["Nb", "4i", 0.2545, 0, 0.3168], ["Se", "4i", 0.1082, 0, 0.4582], ["Se", "4i", 0.357, 0, 0.0161]], "relaxed_in": "r²SCAN", "starting_structure": "a calculated one from the Alexandria database"}, "values": {"band_gap_eV": 0.0, "sizes_of_the_largest_moments_within_atomic_spheres_μB": {"Nb": 0.11}}, "ground_state": {"method": "r²SCAN", "program": "dft", "energy_above_hull_meV_per_atom": 35, "band_gap_eV": 0.0, "magnetic_order": "ferromagnetic", "kind_of_order_is_decided_in_this_method": false}, "notes_on_the_results": {"notes": ["Neither spin has a gap at the Fermi level in HSE06.", "The remaining notes are on the crystal's structure and ground state.", "The magnetic order is undecided, since the lowest states are too close to rank with confidence. DFT often gives a metal weak moments that the real one lacks, so this one's may not be real."]}, "run_times": {"this_property": ["HSE06 single point with band energies, 2 runs (7 atoms, 135 k-points, bands at 10 k-points, spin-polarised): 6.0 to 9.4 min each on 16 vCPUs (AMD EPYC).", "PBEsol+U single point, 2 runs (7 atoms, 16 k-points, spin-polarised): 7 to 8 s each on 4 vCPUs (AMD EPYC).", "PBEsol+U search for the lowest filling of the orbitals (7 atoms, 16 k-points, spin-polarised, light settings): 66 s on 4 vCPUs (AMD EPYC).", "Together these used 4.2 vCPU-hours."]}}